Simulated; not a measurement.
{"formula": "Cu2Zn5Ga12", "space_group": "C2/m", "property": "Bader charges", "method": {"name": "r²SCAN, with Bader's analysis of the density", "program": "our DFT code", "known_error": "In our tests on over 100 crystals, our DFT code's and VASP's mean charges of an element differed by 0.01 e in the median, and by about 0.3 e at most, in perchlorates, where our DFT code's match a calculation with all the electrons."}, "notes": ["Sites are numbered by element in the order of the structure's list, and are given only where an element's atoms differ by 0.05 e or more.", "A Bader charge is not an oxidation state: in a salt it's usually smaller, and in an alloy it also counts how the atoms share the space.", "Our own script averages the atoms' charges, and gives any maximum of the density on a bond between two like atoms of a non-metal or metalloid to those atoms.", "Electrons between the atoms, as in an electride, count as an atom's unless the density has a maximum there."], "caution": "The crystal's structure or ground state is in some doubt; see the notes after the results.", "values": {"mean_charges_e": {"Cu": -0.23, "Zn": 0.06, "Ga": 0.01}, "charges_of_unlike_sites_e": {"Zn1": -0.17, "Zn2": 0.17, "Zn3": 0.07, "Ga1": 0.04, "Ga2": -0.02, "Ga3": 0.04, "Ga4": -0.02}, "mean_basin_volumes_Å3": {"Cu": 14.0, "Zn": 16.2, "Ga": 18.1}}, "structure": {"cell": {"a": 12.019, "b": 7.885, "c": 7.119, "beta": 104.73}, "sites": [["Cu", "4g", 0, 0.2741, 0], ["Zn", "2c", 0, 0, 0.5], ["Zn", "4i", 0.2214, 0, 0.5181], ["Zn", "4i", 0.3449, 0, 0.0432], ["Ga", "4i", -0.0573, 0, 0.8141], ["Ga", "4i", 0.4255, 0, 0.7146], ["Ga", "8j", 0.0758, 0.2689, 0.6728], ["Ga", "8j", 0.2122, 0.2287, 0.1747]], "relaxed_in": "r²SCAN", "starting_structure": "a calculated one from the Alexandria database"}, "ground_state": {"method": "r²SCAN", "program": "our DFT code", "energy_above_hull_meV_per_atom": 115, "magnetic_order": "none"}, "notes_on_the_results": {"notes": ["The remaining notes are on the crystal's structure and ground state.", "The crystal's relaxation moved far from the starting structure."]}, "run_times": {"this_property": ["Our DFT code, r²SCAN single point with Bader charges (19 atoms, 324 k-points): 60 s on 16 vCPUs (Intel Xeon)."]}}